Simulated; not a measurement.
{"formula": "C14H14N4S4", "space_group": "C2/c", "property": "refractive index and optical absorption", "method": {"name": "r²SCAN+rVV10 by independent particles, moved to HSE06's gap, without excitons, local fields, phonons or spin–orbit coupling", "program": "dft", "known_error": "In our tests on three crystals of molecules or rare-gas atoms the refractive index was 6 to 9% too high, partly because their relaxed cells are denser than the measured ones."}, "notes": ["Local fields, which are strong in a molecule or a molecular ion, would lower the index most along its bonds, and can halve the birefringence.", "The onsets rest on HSE06's gap, which is too narrow in such crystals, and leave out excitons, which lower a real edge and so take back much of that error, or reverse it. In our two tests, that gap lay 0.3 and 0.4 eV above the measured edge of absorption.", "Coordinates of k are in the reciprocal axes of the conventional cell.", "The remaining notes are on the crystal's structure and ground state.", "In a crystal of molecules, the gap in r²SCAN+rVV10 was typically 35 to 45% narrower than by G₀W₀ in our tests."], "structure": {"cell": {"a": 17.673, "b": 9.006, "c": 10.982, "beta": 115.12}, "sites": [["C", "8f", 0.0409, 0.2322, 0.2992], ["C", "8f", 0.0418, 0.4994, 0.7982], ["C", "8f", 0.082, 0.3657, 0.3468], ["C", "8f", 0.0889, 0.3583, 0.8527], ["C", "8f", 0.1179, 0.1261, 0.024], ["C", "8f", 0.1834, 0.1069, 0.6123], ["C", "8f", 0.2142, 0.2499, 0.683], ["H", "8f", 0.0729, 0.1284, 0.3384], ["H", "8f", 0.0726, 0.2706, 0.7774], ["H", "8f", 0.1466, 0.3671, 0.4209], ["H", "8f", 0.1562, 0.3767, 0.8961], ["H", "8f", 0.1633, 0.3306, 0.6554], ["H", "8f", 0.2384, 0.2052, 0.3455], ["H", "8f", 0.2401, 0.234, 0.7919], ["N", "8f", 0.1719, 0.0863, 0.9772], ["N", "8f", 0.2089, 0.0468, 0.5284], ["S", "8f", 0.062, 0.2912, 0.9868], ["S", "8f", 0.1081, -0.0013, 0.1348]], "relaxed_in": "r²SCAN+rVV10", "starting_structure": "a measured one from the Crystallography Open Database"}, "values": {"refractive_index_at_long_wavelengths": 1.86, "electronic_permittivity": 3.46, "refractive_index_at_589_nm": 1.91, "refractive_index_at_589_nm_by_polarisation": {"at 43° from c": 1.8, "at 18° from a": 1.9, "along b": 2.03}, "birefringence_at_long_wavelengths": 0.202, "birefringence_at_589_nm": 0.233, "abbe_number": 22, "onset_of_direct_absorption_at_1_per_μm_eV": 4.26, "onset_above_band_gap_eV": 0.01, "onset_of_direct_absorption_at_10_per_μm_eV": 4.4, "direct_absorption_at_589_nm_per_μm": 0, "efficiency_of_an_ideal_solar_cell_0.5_μm_thick_by_direct_absorption_percent": 0.0}, "ground_state": {"method": "r²SCAN+rVV10", "program": "dft", "energy_above_hull_meV_per_atom": 251, "magnetic_order": "none"}, "notes_on_the_results": {"notes": ["Every transition is moved up by 0.81 eV, which makes the least direct gap 4.26 eV, as in HSE06. That is also its band gap, to within 0.02 eV.", "The transition across r²SCAN+rVV10's least direct gap, at a point near k = (0, 0.42, 0), is weak: its Kane energy 2|p|²/m is 0.80 eV, as a mean over polarisations. The first transition at that point whose mean Kane energy is 1 eV or more lies 0.71 eV higher.", "Some polarisation reaches 1 per μm at 4.26 eV, and at 4.45 eV all of them do, a spread of 0.19 eV. The first polarisation lies along b and the last at 26° from c, 90° apart.", "Up to 11 eV, the mean ε₂, smoothed by 0.1 eV, has peaks of 2.9 at 4.8 eV, 5.1 at 5.8 eV and 2.8 at 7.6 eV.", "The remaining notes are on the crystal's structure and ground state.", "Its volume ends 7% smaller than in the measured structure from which it began. The calculation leaves out thermal and zero-point expansion."]}, "run_times": {"this_property": ["HSE06 single point with band energies (72 atoms, 8 k-points, bands at 5 k-points): 42 s on 32 vCPUs (Intel Xeon).", "r²SCAN+rVV10 single point with independent-particle optics (72 atoms, 3×3×3 k-mesh, 298 bands, k·p interpolation between the k-points): 89 s on 16 vCPUs (Intel Xeon).", "r²SCAN+rVV10 single point with independent-particle optics (72 atoms, 3×3×3 k-mesh, 1 k-point for the optics, 104 empty bands): 49 s on 16 vCPUs (Intel Xeon).", "Together these used 59 vCPU-minutes."]}}